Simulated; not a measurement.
{"series": "Ti(CH3)* → Ti* + CH3*, on the clean faces of conductors", "what_changes": "the face", "about": "These values are gathered from the members' own records, and the series may have further members that aren't given here. A pair of members is compared in the methods that have both. The methods disagree on it if two put it in opposite orders, each by more than any stated margin, and it's otherwise too close to tell if one is within that margin. Signs are counted likewise. A percentage is null where the mean size is within the margin. Agreement between methods doesn't show that they're right.", "quantities": [{"quantity": "the reaction's energy, in eV", "methods_and_checks": ["Plane-wave PAW DFT. rev-vdW-DF2 made the structures and vibrations, from starts that learned potentials proposed, and r²SCAN+rVV10, optB88-vdW and RPBE are single points on those structures. optB88-vdW is close kin to rev-vdW-DF2, so their agreement shows little, and RPBE has no dispersion, so it binds large fragments too weakly. A star marks what is adsorbed. Each fragment is alone in its cell on a clean face, where a film that grows is crowded and rough. Energies are electronic, with no zero-point energy unless they say so. Against 9 binding energies of H, O and small molecules on Ru, Rh and Ir, derived from measurements, the mean absolute error was 0.33 eV (29% of the mean size) in rev-vdW-DF2, 0.49 (43%) in r²SCAN+rVV10, 0.33 (29%) in optB88-vdW and 0.29 (25%) in RPBE. In rev-vdW-DF2, all of them were too strong. RPBE's error is mostly that of NH₃ and two alkanes, which it binds too weakly or not at all. In rev-vdW-DF2, 7 differences between them of over 0.2 eV (0.61 on average) were 25% off, and 100% had the right sign. So rev-vdW-DF2 missed our pass mark (0.2 eV and 25%, with differences under 50% off and 85% right in sign). Trends between faces are barely tested. No measured case had a halogen, a precursor or a large ligand, or was on Mo or a compound. In all 26 whole reactions that were checked against tabulated enthalpies (of metal halides, carbonyls and RuO₄), all four methods put the way from the gaseous precursor to the film too far uphill, by a mean 1.6 to 1.9 eV a molecule (47% to 57% of the mean size). Their spread doesn't show this error, and how it's shared among the steps is unknown."], "members": [{"member": "Al₃Ti(110)", "rev-vdW-DF2": 0.6, "r²SCAN+rVV10": 0.68, "optB88-vdW": 0.55, "RPBE": 0.47}, {"member": "C49-TiSi₂(021)", "rev-vdW-DF2": -0.34, "r²SCAN+rVV10": -0.4, "optB88-vdW": -0.32, "RPBE": -0.24}, {"member": "C54-TiSi₂(111)", "rev-vdW-DF2": 0.14, "r²SCAN+rVV10": 0.06, "optB88-vdW": 0.19, "RPBE": 0.26}, {"member": "C54-TiSi₂(131)", "rev-vdW-DF2": 0.42, "r²SCAN+rVV10": 0.48, "optB88-vdW": 0.44, "RPBE": 0.49}, {"member": "TiN(100)", "rev-vdW-DF2": 0.93, "r²SCAN+rVV10": 1.1, "optB88-vdW": 0.88, "RPBE": 0.88}, {"member": "TiSi(210)", "rev-vdW-DF2": 0.71, "r²SCAN+rVV10": 0.7, "optB88-vdW": 0.74, "RPBE": 0.83}, {"member": "Ti₅Si₃(0001)", "note": "Ti(CH3)* has no spin in r²SCAN+rVV10, which would make the slab a stronger magnet. Its energy includes rev-vdW-DF2's change with spin less the clean slab's, of -0.05 eV. Ti(CH3)* had the program's warning on its electronic state: changed order, unconfirmed state. Ti* has no spin in r²SCAN+rVV10, which would make the slab a stronger magnet. Its energy includes rev-vdW-DF2's change with spin less the clean slab's, of -0.09 eV. CH3* has no spin in r²SCAN+rVV10, which would make the slab a stronger magnet. Its energy includes rev-vdW-DF2's change with spin less the clean slab's, of -0.03 eV. CH3* had the program's warning on its electronic state: unconfirmed state.", "rev-vdW-DF2": -0.56, "r²SCAN+rVV10": -0.54, "optB88-vdW": -0.52, "RPBE": -0.36}, {"member": "γ-TiAl(110)", "note": "Ti(CH3)* has a moment, but r²SCAN+rVV10 would make the whole slab a magnet. So that method ran without spin, and its energy includes rev-vdW-DF2's change with spin, of -0.01 eV. Ti(CH3)* has a moment in RPBE that differs from rev-vdW-DF2's by over 2 μB, so that energy may include the slab's own magnetism. Ti* has a moment, but r²SCAN+rVV10 would make the whole slab a magnet. So that method ran without spin, and its energy includes rev-vdW-DF2's change with spin, of -0.03 eV.", "rev-vdW-DF2": 0.71, "r²SCAN+rVV10": 0.86, "optB88-vdW": 0.66, "RPBE": 0.56}], "agreement": {"margin": 0.05, "all methods but RPBE": {"on_each_member's_sign": {"agree": 8, "disagree": 0}, "on_each_pair's_order": {"agree": 26, "disagree": 1, "too_close_to_tell": 1}}, "all methods": {"on_each_member's_sign": {"agree": 8, "disagree": 0}, "on_each_pair's_order": {"agree": 24, "disagree": 1, "too_close_to_tell": 3}}, "r²SCAN+rVV10 against rev-vdW-DF2": {"on_each_member's_sign": {"agree": 8, "disagree": 0}, "on_each_pair's_order": {"agree": 26, "disagree": 0, "too_close_to_tell": 2}, "mean_difference": 0.0413, "mean_absolute_difference_as_percent_of_the_mean_size": 14.3, "mean_absolute_difference_in_changes_between_members_as_percent_of_their_mean_size": 17.7}, "optB88-vdW against rev-vdW-DF2": {"on_each_member's_sign": {"agree": 8, "disagree": 0}, "on_each_pair's_order": {"agree": 27, "disagree": 0, "too_close_to_tell": 1}, "mean_difference": 0.00125, "mean_absolute_difference_as_percent_of_the_mean_size": 7.0, "mean_absolute_difference_in_changes_between_members_as_percent_of_their_mean_size": 7.9}, "RPBE against rev-vdW-DF2": {"on_each_member's_sign": {"agree": 8, "disagree": 0}, "on_each_pair's_order": {"agree": 25, "disagree": 0, "too_close_to_tell": 3}, "mean_difference": 0.035, "mean_absolute_difference_as_percent_of_the_mean_size": 21.3, "mean_absolute_difference_in_changes_between_members_as_percent_of_their_mean_size": 24.1}}}, {"quantity": "the barrier, as the rise from the reactants to the highest of them, the top and the products, in eV", "methods_and_checks": ["Plane-wave PAW DFT. rev-vdW-DF2 made the structures and vibrations, from starts that learned potentials proposed, and r²SCAN+rVV10, optB88-vdW and RPBE are single points on those structures. optB88-vdW is close kin to rev-vdW-DF2, so their agreement shows little, and RPBE has no dispersion, so it binds large fragments too weakly. A star marks what is adsorbed. Each fragment is alone in its cell on a clean face, where a film that grows is crowded and rough. Energies are electronic, with no zero-point energy unless they say so. Against 15 barriers of small molecules on Ru, Rh, Ir and NiAl, derived from measurements (three are those of functionals that match molecular beams, one of them RPBE), the mean absolute error was 0.41 eV (46% of the mean size) in rev-vdW-DF2, 0.50 (55%) in r²SCAN+rVV10, 0.35 (39%) in optB88-vdW and 0.16 (18%) in RPBE. On average rev-vdW-DF2 put the 7 from the gas 0.56 eV (77%) too low, the 5 splittings on the surface 0.29 eV (31%) too low and the 3 recombinations 0.28 eV (22%) too high. In rev-vdW-DF2, 29 differences between them of over 0.2 eV (0.87 on average) were 58% off, and 86% had the right sign. So rev-vdW-DF2 missed our pass mark (0.2 eV and 25%, with differences under 50% off and 85% right in sign). RPBE met it. Trends between faces are barely tested. No measured case had a halogen, a precursor or a large ligand, or was on Mo or a silicide. In all 26 whole reactions that were checked against tabulated enthalpies (of metal halides, carbonyls and RuO₄), all four methods put the way from the gaseous precursor to the film too far uphill, by a mean 1.6 to 1.9 eV a molecule (47% to 57% of the mean size). Their spread doesn't show this error, and how it's shared among the steps is unknown."], "members": [{"member": "Al₃Ti(110)", "rev-vdW-DF2": 0.93, "r²SCAN+rVV10": 0.96, "optB88-vdW": 0.93, "RPBE": 0.89}, {"member": "C49-TiSi₂(021)", "r²SCAN+rVV10": 1.23, "optB88-vdW": 1.12, "RPBE": 1.24}, {"member": "C54-TiSi₂(111)", "rev-vdW-DF2": 0.33, "r²SCAN+rVV10": 0.4, "optB88-vdW": 0.37, "RPBE": 0.39}, {"member": "C54-TiSi₂(131)", "rev-vdW-DF2": 0.81, "r²SCAN+rVV10": 0.97, "optB88-vdW": 0.85, "RPBE": 0.9}, {"member": "TiN(100)", "rev-vdW-DF2": 1.17, "r²SCAN+rVV10": 1.23}, {"member": "TiSi(210)", "r²SCAN+rVV10": 1.04, "optB88-vdW": 1.0, "RPBE": 0.98}, {"member": "Ti₅Si₃(0001)", "note": "Ti(CH3)* has no spin in r²SCAN+rVV10, which would make the slab a stronger magnet. Its energy includes rev-vdW-DF2's change with spin less the clean slab's, of -0.05 eV. Ti(CH3)* had the program's warning on its electronic state: changed order, unconfirmed state. Ti* has no spin in r²SCAN+rVV10, which would make the slab a stronger magnet. Its energy includes rev-vdW-DF2's change with spin less the clean slab's, of -0.09 eV. CH3* has no spin in r²SCAN+rVV10, which would make the slab a stronger magnet. Its energy includes rev-vdW-DF2's change with spin less the clean slab's, of -0.03 eV. CH3* had the program's warning on its electronic state: unconfirmed state. The top has no spin in r²SCAN+rVV10, which would make the slab a stronger magnet. Its energy includes rev-vdW-DF2's change with spin less the clean slab's, of -0.08 eV.", "rev-vdW-DF2": 0.66, "r²SCAN+rVV10": 0.76, "optB88-vdW": 0.66, "RPBE": 0.74}, {"member": "γ-TiAl(110)", "note": "Ti(CH3)* has a moment, but r²SCAN+rVV10 would make the whole slab a magnet. So that method ran without spin, and its energy includes rev-vdW-DF2's change with spin, of -0.01 eV. Ti(CH3)* has a moment in RPBE that differs from rev-vdW-DF2's by over 2 μB, so that energy may include the slab's own magnetism. Ti* has a moment, but r²SCAN+rVV10 would make the whole slab a magnet. So that method ran without spin, and its energy includes rev-vdW-DF2's change with spin, of -0.03 eV. The top has a moment, but r²SCAN+rVV10 would make the whole slab a magnet. So that method ran without spin, and its energy includes rev-vdW-DF2's change with spin, of -0.12 eV. ", "rev-vdW-DF2": 1.01, "optB88-vdW": 0.95, "RPBE": 0.85}]}]}